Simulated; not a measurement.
{"what": "Modifying a surface, as before an etch: added HBr, on bare α-Al₂O₃(0001)", "coverage": "14 HBr molecules in the cell, which is 10.2 per nm², or 2 for each (1×1) cell of the unreconstructed face", "series": "The coverage changes, through 1, 4, 7, 10 and 14 in the cell.", "method": "Plane-wave PAW DFT in our DFT code, with a smooth cutoff centred on 570 eV, a Γ-centred 2×2 mesh, a dipole correction, and Gaussian smearing of 0.02 eV, extrapolated to zero. Slabs and gases were relaxed in r²SCAN+rVV10. RPBE, rev-vdW-DF2 and HSE06 are single points on the r²SCAN+rVV10 structures and lattice, and of those only rev-vdW-DF2 has dispersion. The cell keeps the untreated lattice, so a modified layer can be strained. Energies have no zero-point, thermal or spin–orbit terms, and none is a barrier. Each slab's energy had a search for lower electronic states, spin-polarised ones included (a lighter one in HSE06). Each gas is the lowest of a few shapes, in each functional's own lowest spin, which needn't be the measured ground state.", "starting_surface": "Al₅₆O₈₄, over 137.0 Å². The slab was cut from the bulk crystal, with 4 Al–O₃–Al layers, of which the lowest is held. Its back is bare and relaxed.", "search": "Basin hopping with short anneals, on the learned potentials PET-MAD-XS and PET-MAD-S (1.6), which have no spin, tried 36,683 structures, with the added atoms on the surface, in its bonds and beneath it. From the lowest, 400 more were tried on another learned potential. The lowest structures at a neighbouring coverage (after a further search), with other added elements and at a lower coverage (with whole molecules added) were also tried here, first on a learned potential. The structure shown was missed by this coverage's own search, and made by adding whole molecules to a lower coverage's lowest. The surface's own atoms could move, but none was added or lost. A structure didn't count if a molecule had come off (but for a hydride that hydrogen bonds hold), if two like added atoms had bonded, if one lay among the held atoms, or if it stood over 6 Å above the starting top. DFT calculated 26 of them and relaxed 16, with PET-MAD-S choosing the optimiser's steps. The lowest in this cell needn't be the real surface's form, nor one that it can reach.", "known_errors": "This surface's values haven't been checked against measurements. On elemental metals, r²SCAN+rVV10 overbound 14 measured adatoms by a mean 12% of their bonds (0.41 eV), and RPBE erred by 5%. Against nine measured enthalpies of reactions among main-group gases, the bare electronic energies were off by a mean 2% (0.16 eV) in r²SCAN+rVV10, 8% in RPBE, 5% in rev-vdW-DF2 and 2% in HSE06. Against four of tungsten's fluorides, which also lack spin–orbit coupling, r²SCAN+rVV10 overbound by a mean 7% (0.9 eV). Removal energies haven't been checked against measurements, and aren't etch rates. They can jump by several eV between coverages, with how well the hole heals. Of about 1,600 whose remaining atoms another calculation also reached, a fifth were over 10% lower with the rest in its lowest known form. RPBE's removal energies can be far below the others'. In one test each on Si, TiN and HfO₂, relaxing the slabs in RPBE at its own volume raised them by 1, 5 and 19% (up to 0.65 eV), which closed under a fifth of that difference. A second search, twice as hard and from another seed, ended over 0.05 eV a cell above or below the first in 3 of 78 plain overlayers, and in 33 of 76 rebuilt layers. Those 33 differed by a median 3% of the mean reaction energy (0.04 eV), and four by over 10%. On the same structures and one k-point, VASP differed from our DFT code by a mean 0.7% in both 173 reaction energies (0.01 eV) and 100 removal energies (0.03 eV). Lower structures can still have been missed. A rebuilt layer's shift of levels depends on the structure that its search ended in, which all the methods share. In 76 such layers a second search moved it by a mean 22% (0.24 eV) in r²SCAN+rVV10, and by up to 2 eV, with a change of sign. It moved 78 plain overlayers' shifts by a mean 4%, and seven of those by 0.05 to 0.5 eV.", "lowest_structure_in_r²SCAN+rVV10": "Back bonds broken in the cell: 3. Added atoms that lie beneath a neighbour, other than H on N, O or a halogen: 2. Atoms other than H, N, O, S and halogens that lie over 1.2 Å from the starting places that they best match: 1 Al (up to 5.7 Å; 1 lifted by over 1.5 Å, and at most 4.4). Still whole: 5 of the 14 HBr.", "reaction_energies_eV (negative is downhill)": [{"reaction": "HBr(g) → HBr(surface, split or whole)", "mean_from_the_starting_surface": {"r²SCAN+rVV10": -1.2, "RPBE": -0.76, "rev-vdW-DF2": -1.09, "HSE06": -0.96}, "methods_on_its_sign": "they agree", "mean_from_10_to_14_in_the_cell": {"r²SCAN+rVV10": -0.25, "RPBE": 0.05, "rev-vdW-DF2": -0.22, "HSE06": -0.06}}], "taking_off_an_atom": {"about": "The energy to take one atom of the surface into the gas, alone or with ligands from within 5 Å. PET-MAD-S ranked up to 12 unlike atoms that have enough within that reach, mostly with only their own and the nearest others, and DFT relaxed what the easiest of those left behind. That had no further search, so each value is an upper bound on its reaction's energy in this cell. A lone atom was taken from a modified site. Bonds and moves are net changes, since a like atom can drop into the hole. Only these products were tried.", "from_this_surface": [{"leaves_as": "AlBr₃(g)", "its_unpaired_electrons_in_r²SCAN+rVV10": 0, "energy_eV": {"r²SCAN+rVV10": 1.25, "RPBE": -0.18, "rev-vdW-DF2": 1.1, "HSE06": 0.44}, "methods_on_the_sign": "they disagree, though the two with dispersion agree", "bonds_cut": {"Al–Br": 1}, "its_ligands": "It had 3 of its 3 ligands already.", "atoms_tried": 4, "largest_move_of_the_rest_Å": 1.35}, {"leaves_as": "H₂O(g)", "its_unpaired_electrons_in_r²SCAN+rVV10": 0, "energy_eV": {"r²SCAN+rVV10": 2.26, "RPBE": 1.47, "rev-vdW-DF2": 2.03, "HSE06": 1.97}, "methods_on_the_sign": "they agree", "bonds_cut": {"Al–O": 2, "O–H": 1}, "its_ligands": "It had 1 of its 2 ligands, and took 1 from other atoms.", "atoms_tried": 12, "largest_move_of_the_rest_Å": 1.57, "with_the_rest_in_its_lowest_known_form": {"about": "Another calculation reached a lower structure of the remaining atoms, by taking H₂O off the surface with added HBr (14 in the cell), in another structure of that surface. Getting there from this one may take several hops, which weren't calculated.", "energy_eV": {"r²SCAN+rVV10": 1.96, "RPBE": 2.07, "rev-vdW-DF2": 1.94, "HSE06": 1.84}}}]}, "the_modified_layer": {"about": "All in r²SCAN+rVV10, as means over each group. For the surface's own atoms, two numbers are the values before and after the modification. Bonds are judged by distance. A back bond joins two of the starting surface's atoms, other than H and terminal groups, and counts as broken once it's 25% longer or another atom has gone into it. ICOHP (more negative for a stronger covalent bond, and not a bond energy) and the bond order ICOBI come from our DFT code's own, still provisional projection, and compare only between bonds of the same elements. Bader's charges are left out where their basins are in doubt. Löwdin's depend on the projection, and show only trends.", "added_atoms": [{"atoms": "7 Br, bonded to 1 Al", "height_over_those_Å": 1.93, "Bader_charge_e": -0.78, "Löwdin_charge_e": -0.22, "Br–Al": {"length_Å": 2.254, "ICOHP_eV": -7.16, "ICOBI": 0.96}}, {"atoms": "5 Br, bonded to 1 H", "height_over_those_Å": 0.3, "Bader_charge_e": -0.18, "Löwdin_charge_e": -0.13, "Br–H": {"length_Å": 1.435, "ICOHP_eV": -6.81, "ICOBI": 0.91}}, {"atoms": "1 Br, bonded to 1 Al, with at least one of those over 0.6 Å above it", "height_over_those_Å": -1.48, "Bader_charge_e": -0.77, "Löwdin_charge_e": -0.25, "Br–Al": {"length_Å": 2.336, "ICOHP_eV": -5.59, "ICOBI": 0.73}}, {"atoms": "1 Br, bonded to 2 Al, with at least one of those over 0.6 Å above it", "height_over_those_Å": 0.36, "Bader_charge_e": -0.82, "Löwdin_charge_e": -0.05, "Br–Al": {"length_Å": 2.423, "range_Å": [2.36, 2.49], "ICOHP_eV": -4.92, "ICOBI": 0.63}}, {"atoms": "9 H, bonded to 1 O", "height_over_those_Å": 0.74, "Bader_charge_e": 0.62, "Löwdin_charge_e": 0.41, "H–O": {"length_Å": 0.975, "ICOHP_eV": -9.06, "ICOBI": 0.75}}, {"atoms": "5 H, bonded to 1 Br", "height_over_those_Å": -0.3, "Bader_charge_e": 0.17, "Löwdin_charge_e": 0.19, "H–Br": {"length_Å": 1.435, "ICOHP_eV": -6.81, "ICOBI": 0.91}}], "lowest_and_highest_added_atom_over_the_starting_top_Å": [-0.13, 5.96], "mean_distance_to_the_nearest_like_added_atom_Å": {"H": 2.78, "Br": 3.75}, "the_surface's_atoms": [{"atoms": "6 Al, bonded to 1 Br of the added atoms", "rise_Å": 0.52, "Bader_charge_e": [2.55, 2.54], "change_of_Löwdin_charge_e": -0.28, "back_bonds_an_atom": {"before": 3.0, "kept": 3.0}, "kept_back_bonds": {"to": "O", "length_Å": [1.687, 1.777], "ICOHP_eV": [-6.94, -5.73], "ICOBI": [0.701, 0.543]}}, {"atoms": "1 lifted Al, bonded to 4 Br of the added atoms", "rise_Å": 4.36, "Bader_charge_e": [2.55, 2.37], "change_of_Löwdin_charge_e": -0.76, "back_bonds_an_atom": {"before": 3.0, "kept": 0.0, "broken": 3.0}}, {"atoms": "9 O, bonded to 1 H of the added atoms", "rise_Å": 0.07, "Bader_charge_e": [-1.71, -1.52], "change_of_Löwdin_charge_e": 0.14, "back_bonds_an_atom": {"before": 3.0, "kept": 2.7, "broken": 0.3}, "kept_back_bonds": {"to": "Al", "length_Å": [1.804, 1.943], "ICOHP_eV": [-5.69, -4.31], "ICOBI": [0.494, 0.364]}}], "broken_back_bonds_in_the_cell": 3, "held_by_hydrogen_bonds_alone": {"HBr": 5}}, "levels_eV": {"about": "The edges are the highest filled and lowest empty levels on the mesh, from the vacuum over the top face. The whole slab's are often states of its untreated back, so the upper half's take only levels with a third or more of their weight above about the starting slab's middle, and can jump by 1 eV or more as a level crosses that share. They are a thin slab's, which may be surface states, and aren't the bulk's ionisation energy or electron affinity.", "edges": {"r²SCAN+rVV10": {"before": {"whole_slab": [-6.65, -1.29], "upper_half": [-6.65, -1.29]}, "after": {"whole_slab": [-7.72, -3.8], "upper_half": [-7.72, -2.87]}}, "HSE06": {"before": {"whole_slab": [-7.37, -1.19], "upper_half": [-7.37, -1.19]}, "after": {"whole_slab": [-8.29, -3.79], "upper_half": [-8.29, -2.65]}}}, "rise_of_the_vacuum_level_over_the_held_atoms'_potential": {"r²SCAN+rVV10": 2.6, "RPBE": 2.56, "rev-vdW-DF2": 2.39, "HSE06": 2.67}}, "other_structures": {"others_that_r²SCAN+rVV10_relaxed_to_within_0.01_to_0.2_eV_a_cell": 0, "some_with_other_sites_or_bonds (which needn't be the next lowest)": [{"r²SCAN+rVV10_energy_above_this_one_eV_a_cell": 0.54, "added_atoms": "11 H bonded to 1 O; 8 Br bonded to 1 Al; 3 Br bonded to 1 H; 3 H bonded to 1 Br; 2 Br bonded to 2 Al; 1 Br bonded to 2 Al, with at least one of those over 0.6 Å above it. Broken bonds of the surface's own: 7. New ones: 2."}, {"r²SCAN+rVV10_energy_above_this_one_eV_a_cell": 5.02, "added_atoms": "13 H bonded to 1 O; 7 Br bonded to 2 Al; 5 Br bonded to 1 Al; 1 Br bonded to 1 H; 1 Br bonded to 4 Al, with at least one of those over 0.6 Å above it; 1 H bonded to 1 Br. Broken bonds of the surface's own: 12. New ones: 5."}, {"r²SCAN+rVV10_energy_above_this_one_eV_a_cell": 5.95, "added_atoms": "13 H bonded to 1 O; 4 Br bonded to 1 Al; 3 Br bonded to 2 Al; 3 Br bonded to 2 Al, with at least one of those over 0.6 Å above it; 2 Br held by hydrogen bonds alone; 1 Br bonded to 1 H; 1 Br bonded to 3 Al; 1 H bonded to 1 Br. Broken bonds of the surface's own: 26. New ones: 11."}]}, "structure": {"about": "Relaxed in r²SCAN+rVV10, in Cartesian Å, and without its 63 deepest atoms.", "cell": [[12.576, 0.0, 0.0], [-6.288, 10.891, 0.0], [0.0, 0.0, 26.0]], "added": ["Br -0.45 4.49 14.72", "Br 0.60 0.60 14.70", "H 0.27 1.99 14.66", "H 0.77 5.23 14.58", "Br 2.47 7.26 14.58", "Br 3.59 3.13 14.45", "H 4.65 4.08 14.45", "Br 9.29 2.09 14.33", "Br 7.06 5.22 14.19", "H 2.76 7.08 13.20", "H -3.28 10.06 11.91", "Br 4.16 0.05 11.87", "Br 6.62 2.36 11.64", "Br 9.62 4.57 11.54", "Br 0.88 2.75 11.54", "Br -4.91 8.57 11.53", "Br 3.65 10.37 11.53", "Br -0.08 7.30 11.53", "Br 4.40 5.74 11.52", "H 7.34 2.84 9.63", "H 3.99 0.09 9.55", "H -2.54 7.79 9.53", "H 11.67 1.38 9.53", "H 5.21 2.91 9.52", "H 5.43 9.40 9.52", "H 2.74 4.60 9.51", "H -0.13 9.42 9.49", "H 6.05 0.77 8.63"], "others": ["Al 8.03 3.49 13.12", "Al 1.00 2.67 9.30", "Al 3.38 10.41 9.30", "Al 0.07 7.06 9.29", "Al -4.63 8.83 9.29", "Al 4.65 5.86 9.28", "Al 9.16 4.27 9.24", "O -2.95 8.27 8.79", "O 7.80 3.11 8.79", "O -0.36 1.54 8.74", "O -0.29 8.84 8.73", "O 5.09 9.84 8.72", "O 3.30 4.68 8.71", "O -4.79 10.42 8.62", "O 2.45 2.03 8.61", "O -2.16 10.87 8.59", "O 5.17 2.69 8.59", "O 6.96 0.42 8.58", "O 6.07 5.14 8.58", "O 9.62 1.10 8.57", "O 8.76 5.80 8.57", "O -2.01 3.55 8.57", "O -1.27 6.21 8.56", "O 1.57 6.64 8.55", "O 0.70 4.22 8.55", "O 2.27 9.33 8.54", "O 4.26 7.37 8.54", "O 6.78 7.81 8.52", "Al 2.70 7.78 7.76", "Al 7.22 6.24 7.75", "Al -0.85 4.64 7.74", "Al 3.60 3.06 7.73", "Al 8.10 1.55 7.72", "Al -1.80 9.35 7.71", "Al -6.26 10.87 7.71", "Al 2.68 0.53 7.51", "Al 10.72 2.10 7.40", "Al 6.25 3.71 7.39", "Al -2.66 6.65 7.36", "Al 1.76 5.22 7.36", "Al 0.96 9.87 7.34", "Al 5.38 8.22 7.34", "O -1.52 7.90 6.52", "O 11.20 0.48 6.52", "O -3.19 9.80 6.52", "O 6.70 2.08 6.51", "O 1.10 0.97 6.51", "O -0.67 10.28 6.49", "O 3.87 1.66 6.48", "O 4.68 4.08 6.48", "O 9.17 2.53 6.47", "O 7.48 4.77 6.47", "O -0.62 3.19 6.46", "O 8.34 7.18 6.46", "O 2.23 3.61 6.46", "O 6.53 9.45 6.46", "O 1.29 8.27 6.44", "O 3.82 8.75 6.44", "O 2.97 6.33 6.44", "O -2.27 5.12 6.42", "O 8.36 0.13 6.42", "O 0.21 5.61 6.42", "O 5.82 6.69 6.41", "Al 5.39 1.05 5.64", "Al 0.91 2.59 5.62", "Al -4.49 8.81 5.62", "Al 3.61 10.38 5.60", "Al 0.00 7.26 5.60", "Al 8.98 4.15 5.59", "Al 4.48 5.70 5.59", "Al 2.69 7.78 5.16", "Al 3.59 3.11 5.16", "Al 7.19 6.22 5.15", "Al -1.80 9.34 5.15", "Al 0.00 0.00 5.15", "Al -0.90 4.66 5.15", "Al 8.08 1.56 5.15"]}, "run_times": ["r²SCAN+rVV10 relaxation of the starting surface in our DFT code, with other functionals' single points (140 atoms): 652 s on 16 vCPUs (AMD EPYC).", "r²SCAN+rVV10 relaxations of a gas in our DFT code, with other functionals' single points, 3 runs (2 to 4 atoms): 55 to 800 s each on 8 vCPUs (AMD EPYC).", "relaxations with the treatment undone, on the learned potential PET-MAD-S (1.6): 120 s on 16 vCPUs (AMD EPYC 9755).", "HSE06 single points in our DFT code, from r²SCAN+rVV10's states (140 atoms): 32 s on one H200.", "basin hopping on the learned potentials PET-MAD-XS and PET-MAD-S (1.6) (168 atoms): 6,641 s on 16 vCPUs (AMD EPYC).", "basin hopping on the learned potentials PET-MAD-XS and PET-MAD-S (1.6), 2 runs (168 atoms): 6,245 to 8,844 s each on 32 vCPUs (AMD EPYC, Intel Xeon).", "random changes to structures, with no calculation, 2 runs: 13 s each on 4 vCPUs (AMD EPYC).", "relaxations with a learned potential, and not DFT, 7 runs (168 atoms): 4 to 56 s each on one shared H100.", "r²SCAN+rVV10 relaxations of a coverage's candidates in our DFT code, with other functionals' single points, 4 runs (168 atoms): 518 to 2,402 s each on 16 vCPUs (AMD EPYC, AMD EPYC 9755).", "r²SCAN+rVV10 relaxations of the surfaces that products leave behind, in our DFT code, with other functionals' single points, 2 runs (164 to 165 atoms): 1,180 to 2,927 s each on 16 vCPUs (AMD EPYC 9755, Intel Xeon 6975P-C).", "HSE06 single points in our DFT code, from r²SCAN+rVV10's states (168 atoms): 103 s on one H100."]}